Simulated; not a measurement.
{"formula": "BaAl2Te4", "space_group": "Cccm", "property": "band gap", "method": {"name": "HSE06, without phonons or spin–orbit coupling, but for the values that name the coupling", "program": "dft", "known_error": "In our tests on 150 semiconductors to which it gave 1 to 4 eV, HSE06 missed the measured gap by 0.3 eV on average, and was up to about 1 eV too narrow in ionic ones."}, "notes": ["The change that spin–orbit coupling makes to the gap is from HSE06 made self-consistent with it.", "In our tests on 16 gaps under 4 eV, HSE06 with the coupling was 0.2 eV narrower than measured on average, and it can be 1 eV narrower in an ionic crystal.", "Coordinates of k are in the reciprocal axes of the conventional cell."], "structure": {"cell": {"a": 6.72, "b": 12.098, "c": 12.134}, "sites": [["Ba", "4a", 0, 0, 0.25], ["Al", "8l", 0.0006, 0.255, 0], ["Te", "8k", 0.25, 0.25, 0.1672], ["Te", "8l", 0.2432, 0.9173, 0]], "relaxed_in": "r²SCAN+rVV10", "starting_structure": "a calculated one from the Alexandria database"}, "values": {"band_gap_eV": 2.3, "gap_type": "indirect", "valence_top_at": "Γ", "conduction_bottom_at": "zone-boundary point k = (0, 1, 0)", "least_direct_gap_eV": 2.4, "least_direct_gap_at": "zone-boundary point k = (0, 1, 0)", "band_gap_with_spin_orbit_eV": 2.03, "least_direct_gap_with_spin_orbit_eV": 2.31}, "ground_state": {"method": "r²SCAN+rVV10", "program": "dft", "energy_above_hull_meV_per_atom": 0, "band_gap_eV": 1.96, "band_gap_with_spin_orbit_eV": 1.71, "magnetic_order": "none"}, "run_times": {"this_property": ["HSE06 single point with band energies (14 atoms, 24 k-points, bands at 3 k-points): 25 s on 32 vCPUs (AMD EPYC).", "HSE06 single point (14 atoms, 12 k-points): 8 s on 16 vCPUs (AMD EPYC).", "HSE06+SOC single point (14 atoms, 12 k-points): 71 s on 16 vCPUs (AMD EPYC).", "Together these used 34 vCPU-minutes."]}}